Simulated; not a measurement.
{"formula": "KMg2Cd2As3", "space_group": "R-3m", "property": "band gap", "method": {"name": "HSE06, without phonons or spin–orbit coupling, but for the values that name the coupling", "program": "dft", "known_error": "In our tests on 27 semiconductors to which it gave under 1 eV, HSE06 missed the measured gap by 0.2 eV on average."}, "notes": ["In our tests on 16 gaps under 4 eV, HSE06 with the coupling was 0.2 eV narrower than measured on average, and it can be 1 eV narrower in an ionic crystal."], "values": {"band_gap_eV": 0.88, "gap_type": "direct", "valence_top_at": "Γ", "conduction_bottom_at": "Γ", "least_direct_gap_eV": 0.88, "band_gap_with_spin_orbit_eV": 0.79}, "structure": {"cell": {"a": 4.43, "c": 35.609}, "sites": [["K", "3a", 0, 0, 0], ["Mg", "6c", 0, 0, 0.1984], ["Cd", "6c", 0, 0, 0.4116], ["As", "3b", 0, 0, 0.5], ["As", "6c", 0, 0, 0.2711]], "relaxed_in": "r²SCAN+rVV10", "starting_structure": "a calculated one, made by putting other elements into a structure from the Materials Project or the Crystallography Open Database and relaxing it with the learned potential PET-OMat"}, "ground_state": {"method": "r²SCAN+rVV10", "program": "dft", "energy_above_hull_meV_per_atom": 0, "band_gap_eV": 0.62, "magnetic_order": "none"}, "notes_on_the_results": {"notes": ["The gap with spin–orbit coupling is HSE06's, less the 0.09 eV that the coupling takes from the gap in r²SCAN on this structure."]}, "run_times": {"this_property": ["HSE06 single point with band energies (8 atoms, 100 k-points, bands at 2 k-points): 30 s on 16 vCPUs (AMD EPYC).", "r²SCAN single point, 2 runs (8 atoms): 6 s (50 k-points) and 10 s (242 k-points) on 4 vCPUs (Intel Xeon).", "r²SCAN single point with band energies, 2 runs (8 atoms, 121 k-points): 9 s (bands at 3 k-points) and 20 s (bands at 88 k-points) on 4 vCPUs (Intel Xeon).", "r²SCAN+SOC single point with band energies (8 atoms, 100 k-points, with a search for the band edges over many further k-points): 21 s on 16 vCPUs (Intel Xeon).", "Together these used 17 vCPU-minutes.", "Of these, the runs added for a study of the band edges with spin–orbit coupling (methods run: r²SCAN, r²SCAN+SOC) used 8.6 vCPU-minutes.", "A calculation may also rest on runs that weren't added for it."]}}